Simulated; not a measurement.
{"formula": "C2H4N6O4", "space_group": "P-1", "property": "Bader charges", "method": {"name": "r²SCAN+rVV10, with Bader's analysis of the density", "program": "our DFT code", "known_error": "In our tests on over 100 crystals, our DFT code's and VASP's mean charges of an element differed by 0.01 e in the median, and by about 0.3 e at most, in perchlorates, where our DFT code's match a calculation with all the electrons."}, "notes": ["Sites are numbered by element in the order of the structure's list, and are given only where an element's atoms differ by 0.05 e or more.", "A Bader charge is not an oxidation state: in a salt it's usually smaller, and in an alloy it also counts how the atoms share the space.", "Our own script averages the atoms' charges, and gives any maximum of the density on a bond between two like atoms of a non-metal or metalloid to those atoms.", "The remaining notes are on the crystal's structure and ground state.", "In a crystal of molecules, the gap in r²SCAN+rVV10 was typically 35 to 45% narrower than by G₀W₀ in our tests."], "values": {"mean_charges_e": {"C": 0.92, "H": 0.5, "O": -0.47, "N": -0.33}, "charges_of_unlike_sites_e": {"N1": -0.68, "N2": 0.34, "N3": -1.17, "N4": -0.12, "N5": 0.34, "N6": -0.67, "N7": 0.36, "N8": -0.67, "N9": -0.1, "N10": 0.33, "N11": -1.17, "N12": -0.7}, "mean_basin_volumes_Å3": {"C": 7.2, "H": 2.8, "O": 15.7, "N": 11.3}}, "structure": {"cell": {"a": 9.012, "b": 9.263, "c": 9.543, "alpha": 61.87, "beta": 77.89, "gamma": 65.03}, "sites": [["C", "2i", 0.0228, 0.2428, 0.4304], ["C", "2i", 0.0628, 0.6609, 0.4822], ["C", "2i", 0.4494, 0.8358, -0.002], ["C", "2i", 0.4634, 0.3442, 0.9182], ["H", "2i", 0.0296, 0.7787, 1.0068], ["H", "2i", 0.0355, 0.2676, 0.1141], ["H", "2i", 0.1065, 0.3165, 0.9251], ["H", "2i", 0.1639, 0.104, 0.0599], ["H", "2i", 0.3655, 0.324, 0.5256], ["H", "2i", 0.4341, 0.7692, 0.4376], ["H", "2i", 0.4964, 0.1879, 0.4438], ["H", "2i", 0.4964, 0.3922, 0.3812], ["O", "2i", 0.0039, 0.1354, 0.7733], ["O", "2i", 0.1402, 0.5911, 0.2726], ["O", "2i", 0.1642, 0.9913, 0.3976], ["O", "2i", 0.2294, 0.4291, 0.0554], ["O", "2i", 0.2518, 0.0277, 0.5696], ["O", "2i", 0.3321, 0.6253, 0.8929], ["O", "2i", 0.3559, 0.1087, 0.7947], ["O", "2i", 0.4619, 0.1059, 0.2576], ["N", "2i", 0.0307, 0.6584, 0.718], ["N", "2i", 0.0655, 0.7088, 0.3164], ["N", "2i", 0.0688, 0.2266, 0.0242], ["N", "2i", 0.1434, 0.5062, 0.7226], ["N", "2i", 0.1544, 0.0752, 0.4699], ["N", "2i", 0.1665, 0.5058, 0.5808], ["N", "2i", 0.3334, 0.4743, 0.9606], ["N", "2i", 0.3474, 0.8916, 0.1017], ["N", "2i", 0.373, 0.7541, 0.2421], ["N", "2i", 0.4473, 0.9537, 0.834], ["N", "2i", 0.4807, 0.2825, 0.4779], ["N", "2i", 0.4859, 0.6092, 0.2321]], "relaxed_in": "r²SCAN+rVV10", "starting_structure": "a measured one from the Crystallography Open Database"}, "ground_state": {"method": "r²SCAN+rVV10", "program": "our DFT code", "energy_above_hull_meV_per_atom": 581, "magnetic_order": "none"}, "run_times": {"this_property": ["Our DFT code, r²SCAN+rVV10 single point with Bader charges (64 atoms, 4×4×4 k-mesh): 81 s on 16 vCPUs (Intel Xeon)."]}}